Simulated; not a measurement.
{"subject": "A step of wet etching: the Si–H bond of SiH(OH)₂–H, attacked in water by F⁻, with 3 further water molecules", "context": "The molecule can be a dissolved product of etching. The etchant is met in ammonium fluoride and buffered HF. Clusters and etchants are crossed systematically, so this needn't be a workable etch, and one step's rate isn't a film's etch rate.", "cluster_smiles": "O[SiH:1](O)[H:2]", "etchant_smiles": "[F-:3]", "numbered_atoms": "1 is the centre, 2 leaves it, and 3 or an atom like it attacks. Protons on N, O, S and halogens are free to move, so the names are of the starting forms.", "total_charge": -1, "method": {"search": "A learned potential (OrbMol-v2), with a correction for the solvent that we fitted to DFT, searched at random for the complexes, intermediates and saddles, with protons passing directly or by way of the other molecules. It kept only paths on which the named etchant breaks the named bond, though a water may bind the centre too, and which leave the cluster's other bonds whole. So an attack by another of the molecules, on another bond or on a capping group may be faster. Most of that search ran on a quicker network that we taught to copy the potential, which then refined the lowest. All structures are closed shells, so no path by way of radicals, or of the solid's own electrons and holes, was searched.", "structures_and_vibrations": "B3LYP-D4 in PySCF, in a C-PCM continuum of water with SMD's radii (but at least 2 Å for metals), then converged the lowest candidates, followed each saddle downhill to both its ends by relaxations in short steps, and gave the vibrations, by differences of its forces. Its basis is def2-SVP on H to F, and def2-TZVP on heavier atoms without the main groups' f functions, with diffuse functions on N, chalcogens and halogens. Every structure, vibration and energy here is from DFT or beyond. ", "energies": "Final energies are single points by PySCF, in the def2-TZVPD basis with density fitting, in SMD's continuum of water at 25 °C, with SMD18's radii for Br and I and at least 2 Å for each metal. Elements past Kr have def2's scalar-relativistic core potentials, and there is no other relativity, no spin–orbit coupling and no counterpoise correction. The second continuum is C-PCM, with 1.2 times the van der Waals radii (1.32 Å for H, and at least 2.4 Å for metals) and no surface tensions. The values in a vacuum are on the same structures. There most ions with two or more negative charges don't bind their last electrons, which only the basis holds in. CCSD(T) is a composite estimate of its basis limit in a vacuum, with ωB97M-V's solvation energy added: Hartree–Fock in quadruple zeta, MP2's correlation extrapolated from triple and quadruple zeta (both by PySCF), and Psi4's DLPNO-CCSD(T) less its local MP2 in triple zeta, with its normal cut-offs, but for a tight one on pairs and looser ones on triples. The bases are jun-cc-pV(n+d)Z for H, B to F and Al to Cl, cc-pwCVnZ for the d block, and aug-cc-pwCVnZ less its highest diffuse shell for the heavier p block, with core potentials from Cu on. The d block's outer cores and the heavier p block's d shells are correlated, and other cores are frozen. On 14 small reactions of ours, the local approximation was 0.014 eV (0.6% of their mean size) from canonical CCSD(T) on average, and at most 0.04 eV (3%), and bound every complex a little too weakly.", "charges_and_bond_orders": "Charges, Wiberg's bond orders (both in intrinsic atomic orbitals) and frontier levels are ωB97M-V's in SMD. Atoms are numbered by their lines in that point's own structure, and angles are in degrees.", "free_energies": "A free energy adds to each method's energy the zero-point and thermal terms of a rigid rotor and harmonic oscillator, with Grimme's free-rotor entropy for soft modes, at 1 mol/L. Each state is the lowest arrangement that was found for it, with no symmetry number or entropy of conformers, so values are for one bond. Changes of conformer and of hydrogen bonds, the moves of protons away from an intermediate's centre or within the reactants' and products' complexes, and a metal's uptake of water are all taken to be fast.", "barriers_and_rates": "The barrier is the largest rise in free energy along the path, from the separate reactants, their complex, or any intermediate that is reached before that rise's top. B3LYP-D4, with estimated thermal terms, judges which minima off the path are so reached. But where such a minimum seemed deep enough to raise the barrier, and its way in lay within about 30 kJ/mol of that top, ωB97M-V at 25 °C settles it for all methods. Every method's barrier is along the path that is lowest by ωB97M-V, which needn't be its own lowest. Rates are Eyring's, with no tunnelling or recrossing. The continuum is that of pure water at 25 °C at every temperature, which is a rough stand-in for a hot or concentrated bath, and its own entropy is counted in the energy. Bringing molecules together costs a gas's entropy here, so a barrier from the separate reactants probably grows too fast with temperature, by roughly 15 kJ/mol in 100 K, and these rates give no reliable activation energy."}, "known_errors": "These calculations missed their check against measurements, in every method. On 31 measured rates of molecules in water, ωB97M-V's barriers are 13 kJ/mol (17%) off on average, which is over a hundredfold in rate. It orders 49 of 53 clearly different pairs of molecules' rates rightly, but its differences are about as far off as the measured ones are large. Against 19 etch rates of Si, Ge and their compounds, each taken as one site's barrier, it's 27 kJ/mol (30%) off, and orders only 16 of 21 clear pairs rightly, so it doesn't predict selectivities. Its 22 activation energies are 30 kJ/mol (51%) too low on average. No molecule tested an oxidation, fluoride's attack on Si, or any bond of Si or Ge but Si–O, and nothing tested HfO₂, ZrO₂, a low-k film or any III–V compound but AlN. For Si–Si and Si–H bonds, ωB97M-V's barriers are 4 kJ/mol (5%) off on average against five etch rates of silicon, in baths with no oxidant. In our own tests, three new searches in place of the one, with an earlier and less thorough way of following them up, moved 102 barriers by 4 kJ/mol (6%) on average, 13 of them by over 10, and by at most 26. Converging and vibrating the structures again in a triple-zeta basis on every atom moved 21 smaller cases' barriers by 1.2 kJ/mol (1.4%) on average, and by at most 4. The forces leave out the grid's response. Adding it, on a finer grid, moved 34 structures' free energies by 0.3 kJ/mol on average (0.4% of a typical barrier), and by at most 3.", "separate_reactants": {"about": "The zero of every level is the cluster alone at 1 mol/L, and the etchant together with its waters at 1 mol/L, each in the continuum.", "cluster": {"centre": "Si2", "centre's_charge": 1.41, "centre's_neighbours": [{"atoms": "Si2–H5", "group": "H, which leaves", "length_ang": 1.48, "bond_order": 0.87, "charge": -0.22}, {"atoms": "Si2–O1", "group": "OH", "length_ang": 1.652, "bond_order": 0.76, "charge": -0.92, "hydrogen_bonds_accepted": 0, "angle_from_the_leaving_atom": 110}, {"atoms": "Si2–O3", "group": "OH", "length_ang": 1.651, "bond_order": 0.76, "charge": -0.92, "hydrogen_bonds_accepted": 0, "angle_from_the_leaving_atom": 110}, {"atoms": "Si2–H6", "group": "H", "length_ang": 1.472, "bond_order": 0.89, "charge": -0.19, "angle_from_the_leaving_atom": 114}], "highest_filled_eV": -11.205, "lowest_empty_eV": 0.909}, "etchant_with_its_waters": {"molecules": "F⁻ + 3 H₂O", "highest_filled_eV": -11.043, "imaginary_modes_counted_as_real_per_cm": ["44i"]}}, "mechanism": "associative: the centre takes a new group, and the bond breaks afterwards", "lowest_path_found": [{"point": "the reactants' complex", "molecules": "SiH₄O₂ + F⁻ + 3 H₂O", "free_energy_at_25_C_kJ_per_mol": {"ωB97M-V": 17.4, "PBE0-D3(BJ)": 12.2, "r²SCAN-D4": 6.9, "LC-ωPBE-D3(BJ)": 21.6, "CCSD(T)": 20.8, "ωB97M-V in C-PCM": 10.1}, "energy_without_thermal_terms_by_ωB97M-V_kJ_per_mol": -55.4, "centre": "Si2", "centre's_charge": 1.38, "centre's_neighbours": [{"atoms": "Si2–H4", "group": "H, which leaves", "length_ang": 1.486, "bond_order": 0.85, "charge": -0.24}, {"atoms": "Si2–O1", "group": "OH", "length_ang": 1.647, "bond_order": 0.77, "charge": -0.95, "hydrogen_bonds_accepted": 0, "angle_from_the_leaving_atom": 109}, {"atoms": "Si2–O3", "group": "OH", "length_ang": 1.64, "bond_order": 0.79, "charge": -0.96, "hydrogen_bonds_accepted": 0, "angle_from_the_leaving_atom": 109}, {"atoms": "Si2–H10", "group": "H", "length_ang": 1.479, "bond_order": 0.89, "charge": -0.2, "angle_from_the_leaving_atom": 111}]}, {"point": "saddle 1", "what": "Between the two ends of its descents, Si2–F5 forms.", "unstable_mode_per_cm": "46i", "that_mode_mostly_changes": ["Si2–F5"], "free_energy_at_25_C_kJ_per_mol": {"ωB97M-V": 44.4, "PBE0-D3(BJ)": 46.3, "r²SCAN-D4": 38.2, "LC-ωPBE-D3(BJ)": 51.9, "CCSD(T)": 50.4, "ωB97M-V in C-PCM": 39.8}, "energy_without_thermal_terms_by_ωB97M-V_kJ_per_mol": -26.4, "centre": "Si2", "centre's_charge": 1.39, "centre's_neighbours": [{"atoms": "Si2–H4", "group": "H, which leaves", "length_ang": 1.472, "bond_order": 0.86, "charge": -0.22}, {"atoms": "Si2–O1", "group": "OH", "length_ang": 1.681, "bond_order": 0.7, "charge": -0.94, "hydrogen_bonds_accepted": 0, "angle_from_the_leaving_atom": 100}, {"atoms": "Si2–O3", "group": "OH", "length_ang": 1.648, "bond_order": 0.75, "charge": -0.94, "hydrogen_bonds_accepted": 0, "angle_from_the_leaving_atom": 116}, {"atoms": "Si2–F5", "group": "F", "length_ang": 2.546, "bond_order": 0.12, "charge": -0.7, "hydrogen_bonds_accepted": 2, "angle_from_the_leaving_atom": 73}, {"atoms": "Si2–H10", "group": "H", "length_ang": 1.478, "bond_order": 0.85, "charge": -0.23, "angle_from_the_leaving_atom": 117}]}, {"point": "intermediate 1", "what": "an adduct", "molecules": "SiH₄O₂F⁻ + 3 H₂O", "free_energy_at_25_C_kJ_per_mol": {"ωB97M-V": 29.2, "PBE0-D3(BJ)": 31.2, "r²SCAN-D4": 27.1, "LC-ωPBE-D3(BJ)": 36.0, "CCSD(T)": 31.4, "ωB97M-V in C-PCM": 20.6}, "energy_without_thermal_terms_by_ωB97M-V_kJ_per_mol": -42.7, "centre": "Si2", "centre's_charge": 1.41, "centre's_neighbours": [{"atoms": "Si2–H4", "group": "H, which leaves", "length_ang": 1.489, "bond_order": 0.84, "charge": -0.26}, {"atoms": "Si2–O1", "group": "OH", "length_ang": 1.784, "bond_order": 0.54, "charge": -0.91, "hydrogen_bonds_accepted": 1, "angle_from_the_leaving_atom": 89}, {"atoms": "Si2–O3", "group": "OH", "length_ang": 1.704, "bond_order": 0.66, "charge": -0.9, "hydrogen_bonds_accepted": 1, "angle_from_the_leaving_atom": 120}, {"atoms": "Si2–F5", "group": "F", "length_ang": 1.779, "bond_order": 0.43, "charge": -0.7, "hydrogen_bonds_accepted": 0, "angle_from_the_leaving_atom": 88}, {"atoms": "Si2–H10", "group": "H", "length_ang": 1.492, "bond_order": 0.83, "charge": -0.27, "angle_from_the_leaving_atom": 123}]}, {"point": "saddle 2", "what": "Between the two ends of its descents, Si2–H4 breaks.", "unstable_mode_per_cm": "356i", "that_mode_mostly_changes": ["Si2–H4"], "free_energy_at_25_C_kJ_per_mol": {"ωB97M-V": 73.9, "PBE0-D3(BJ)": 68.8, "r²SCAN-D4": 57.1, "LC-ωPBE-D3(BJ)": 85.4, "CCSD(T)": 81.4, "ωB97M-V in C-PCM": 63.1}, "energy_without_thermal_terms_by_ωB97M-V_kJ_per_mol": 9.6, "centre": "Si2", "centre's_charge": 1.66, "centre's_neighbours": [{"atoms": "Si2–H4", "group": "H, which leaves", "length_ang": 2.429, "bond_order": 0.18, "charge": -0.51}, {"atoms": "Si2–O1", "group": "OH", "length_ang": 1.639, "bond_order": 0.76, "charge": -0.94, "hydrogen_bonds_accepted": 0, "angle_from_the_leaving_atom": 84}, {"atoms": "Si2–O3", "group": "OH", "length_ang": 1.637, "bond_order": 0.77, "charge": -0.94, "hydrogen_bonds_accepted": 0, "angle_from_the_leaving_atom": 84}, {"atoms": "Si2–F5", "group": "F", "length_ang": 1.648, "bond_order": 0.55, "charge": -0.63, "hydrogen_bonds_accepted": 0, "angle_from_the_leaving_atom": 175}, {"atoms": "Si2–H10", "group": "H", "length_ang": 1.466, "bond_order": 0.82, "charge": -0.24, "angle_from_the_leaving_atom": 75}]}, {"point": "intermediate 2", "what": "an intermediate with the bond broken and a new group on the centre", "molecules": "SiH₃O₂F + H⁻ + 3 H₂O", "free_energy_at_25_C_kJ_per_mol": {"ωB97M-V": 50.9, "PBE0-D3(BJ)": 42.4, "r²SCAN-D4": 29.9, "LC-ωPBE-D3(BJ)": 60.9, "CCSD(T)": 58.8, "ωB97M-V in C-PCM": 41.7}, "energy_without_thermal_terms_by_ωB97M-V_kJ_per_mol": -9.0, "centre": "Si2", "centre's_charge": 1.7, "centre's_neighbours": [{"atoms": "Si2–H4", "group": "H, which leaves", "length_ang": 3.494, "bond_order": 0, "charge": -0.5}, {"atoms": "Si2–O1", "group": "OH", "length_ang": 1.611, "bond_order": 0.85, "charge": -0.97, "hydrogen_bonds_accepted": 0, "angle_from_the_leaving_atom": 33}, {"atoms": "Si2–O3", "group": "OH", "length_ang": 1.627, "bond_order": 0.8, "charge": -0.95, "hydrogen_bonds_accepted": 0, "angle_from_the_leaving_atom": 97}, {"atoms": "Si2–F5", "group": "F", "length_ang": 1.635, "bond_order": 0.58, "charge": -0.61, "hydrogen_bonds_accepted": 0, "angle_from_the_leaving_atom": 91}, {"atoms": "Si2–H10", "group": "H", "length_ang": 1.468, "bond_order": 0.86, "charge": -0.21, "angle_from_the_leaving_atom": 144}]}, {"point": "saddle 3", "what": "Between the two ends of its descents, H9 moves from O1 to H4.", "unstable_mode_per_cm": "647i", "that_mode_mostly_changes": ["H4–H9", "O1–H9"], "free_energy_at_25_C_kJ_per_mol": {"ωB97M-V": 47.7, "PBE0-D3(BJ)": 38.7, "r²SCAN-D4": 25.3, "LC-ωPBE-D3(BJ)": 57.4, "CCSD(T)": 55.8, "ωB97M-V in C-PCM": 39.6}, "energy_without_thermal_terms_by_ωB97M-V_kJ_per_mol": -7.1, "note": "By ωB97M-V, with the thermal terms, it lies under a neighbouring minimum, and so is no barrier from that side.", "centre": "Si2", "centre's_charge": 1.69, "centre's_neighbours": [{"atoms": "Si2–H4", "group": "H, which leaves", "length_ang": 3.463, "bond_order": 0, "charge": -0.46}, {"atoms": "Si2–O1", "group": "OH", "length_ang": 1.605, "bond_order": 0.88, "charge": -0.99, "hydrogen_bonds_accepted": 0, "angle_from_the_leaving_atom": 32}, {"atoms": "Si2–O3", "group": "OH", "length_ang": 1.63, "bond_order": 0.79, "charge": -0.95, "hydrogen_bonds_accepted": 0, "angle_from_the_leaving_atom": 97}, {"atoms": "Si2–F5", "group": "F", "length_ang": 1.638, "bond_order": 0.58, "charge": -0.61, "hydrogen_bonds_accepted": 0, "angle_from_the_leaving_atom": 92}, {"atoms": "Si2–H10", "group": "H", "length_ang": 1.47, "bond_order": 0.85, "charge": -0.22, "angle_from_the_leaving_atom": 144}], "other_changing_bonds": [{"atoms": "O1–H9", "length_ang": 1.12, "bond_order": 0.51}, {"atoms": "H4–H9", "length_ang": 1.148, "bond_order": 0.35}]}, {"point": "the products' complex", "molecules": "SiH₂O₂F⁻ + H₂ + 3 H₂O", "free_energy_at_25_C_kJ_per_mol": {"ωB97M-V": -62.4, "PBE0-D3(BJ)": -57.4, "r²SCAN-D4": -73.6, "LC-ωPBE-D3(BJ)": -52.3, "CCSD(T)": -64.0, "ωB97M-V in C-PCM": -68.4}, "energy_without_thermal_terms_by_ωB97M-V_kJ_per_mol": -104.8, "centre": "Si2", "centre's_charge": 1.67, "centre's_neighbours": [{"atoms": "Si2–H4", "group": "H₂, which leaves", "length_ang": 4.219, "bond_order": 0, "charge": 0.01}, {"atoms": "Si2–O1", "group": "OH", "length_ang": 1.645, "bond_order": 0.76, "charge": -0.95, "hydrogen_bonds_accepted": 0}, {"atoms": "Si2–O3", "group": "O", "length_ang": 1.581, "bond_order": 1.0, "charge": -1.09, "hydrogen_bonds_accepted": 2}, {"atoms": "Si2–F5", "group": "F", "length_ang": 1.648, "bond_order": 0.56, "charge": -0.62, "hydrogen_bonds_accepted": 0}, {"atoms": "Si2–H10", "group": "H", "length_ang": 1.479, "bond_order": 0.82, "charge": -0.25}]}], "barrier": {"at_25_C_kJ_per_mol": {"ωB97M-V": 73.9, "PBE0-D3(BJ)": 68.8, "r²SCAN-D4": 57.1, "LC-ωPBE-D3(BJ)": 85.4, "CCSD(T)": 81.4, "ωB97M-V in C-PCM": 63.1}, "range_over_the_methods_kJ_per_mol": 28.3, "that_range_as_percent_of_ωB97M-V's_barrier": 38, "by_ωB97M-V_it_runs": "from the separate reactants to saddle 2", "its_parts_by_ωB97M-V_kJ_per_mol": {"energy_in_a_vacuum": -63.3, "the_continuum": 73.0, "zero_point_energy": 6.0, "thermal_enthalpy": -7.3, "minus_T_times_entropy": 65.6}, "the_same_rise_by_the_structures'_B3LYP-D4_kJ_per_mol": 92.2}, "rates": [{"celsius": 25, "barrier_by_ωB97M-V_kJ_per_mol": 73.9, "log10_of_the_rate_per_second_with_1_mol_per_L_of_etchant": {"ωB97M-V": -0.1, "PBE0-D3(BJ)": 0.7, "r²SCAN-D4": 2.8, "LC-ωPBE-D3(BJ)": -2.2, "CCSD(T)": -1.5, "ωB97M-V in C-PCM": 1.7}, "log10_of_the_dilute_rate_constant_from_the_separate_reactants_by_ωB97M-V_L_per_mol_s": -0.1}, {"celsius": 80, "barrier_by_ωB97M-V_kJ_per_mol": 85.3, "log10_of_the_rate_per_second_with_1_mol_per_L_of_etchant": {"ωB97M-V": 0.3, "PBE0-D3(BJ)": 1.0, "r²SCAN-D4": 2.7, "LC-ωPBE-D3(BJ)": -1.5, "CCSD(T)": -0.9, "ωB97M-V in C-PCM": 1.9}}], "another_path": {"mechanism": "associative: the centre takes a new group, and the bond breaks afterwards", "points": ["the reactants' complex", "saddle 1", "intermediate 1", {"point": "saddle 4", "what": "Between the two ends of its descents, Si2–H4 breaks and H13 moves from O6 to H4.", "unstable_mode_per_cm": "800i", "that_mode_mostly_changes": ["O6–H13", "H4–H13"], "free_energy_at_25_C_kJ_per_mol": {"ωB97M-V": 81.4, "PBE0-D3(BJ)": 70.4, "r²SCAN-D4": 52.5, "LC-ωPBE-D3(BJ)": 89.3, "CCSD(T)": 87.4, "ωB97M-V in C-PCM": 70.9}, "energy_without_thermal_terms_by_ωB97M-V_kJ_per_mol": 19.6, "centre": "Si2", "centre's_charge": 1.62, "centre's_neighbours": [{"atoms": "Si2–H4", "group": "H₂, which leaves", "length_ang": 1.953, "bond_order": 0.26, "charge": -0.31}, {"atoms": "Si2–O1", "group": "OH", "length_ang": 1.648, "bond_order": 0.75, "charge": -0.94, "hydrogen_bonds_accepted": 0, "angle_from_the_leaving_atom": 88}, {"atoms": "Si2–O3", "group": "OH", "length_ang": 1.648, "bond_order": 0.75, "charge": -0.94, "hydrogen_bonds_accepted": 0, "angle_from_the_leaving_atom": 88}, {"atoms": "Si2–F5", "group": "F", "length_ang": 1.675, "bond_order": 0.52, "charge": -0.65, "hydrogen_bonds_accepted": 0, "angle_from_the_leaving_atom": 174}, {"atoms": "Si2–H10", "group": "H", "length_ang": 1.475, "bond_order": 0.81, "charge": -0.25, "angle_from_the_leaving_atom": 78}], "other_changing_bonds": [{"atoms": "H4–H13", "length_ang": 0.98, "bond_order": 0.48}, {"atoms": "O6–H13", "length_ang": 1.277, "bond_order": 0.38}]}, "the products' complex"], "barrier_at_25_C_kJ_per_mol": {"ωB97M-V": 81.4, "PBE0-D3(BJ)": 70.4, "r²SCAN-D4": 52.5, "LC-ωPBE-D3(BJ)": 89.3, "CCSD(T)": 87.4, "ωB97M-V in C-PCM": 70.9}}, "net_reaction": {"about": "That bond's reaction with the neutral reagent, between separate molecules in the continuum with no explicit water, each at 1 mol/L but for water, which is pure. Against eight measured equilibria, ωB97M-V's net reactions are 28 kJ/mol (109%) too favourable for the four in which HF replaces a borate's OH, and 6 (47%) off on average for the rest. Against the NBS tables (Wagman et al., J. Phys. Chem. Ref. Data 11, Suppl. 2, 1982), ωB97M-V in SMD hydrates a lone HF 14 kJ/mol (43%) too weakly, and a water 4 kJ/mol (16%) too strongly, which by itself makes the side with HF too high.", "smiles": "F + O[SiH2]O >> O[SiH](O)F + [H][H]", "free_energy_at_25_C_kJ_per_mol": {"ωB97M-V": -127.2, "PBE0-D3(BJ)": -118.6, "r²SCAN-D4": -134.5, "LC-ωPBE-D3(BJ)": -122.0, "CCSD(T)": -126.8, "ωB97M-V in C-PCM": -132.3}, "energy_without_thermal_terms_by_ωB97M-V_kJ_per_mol": -122.0}, "starts_in_the_search": 9112, "series": ["Si–H, with H or OH on the centre, in which what changes is the number of OH groups on the centre", "SiH(OH)₂–H with each etchant"], "structures_ang": {"the separate cluster": ["O 0.505 1.329 0.428", "Si -0.413 0.095 -0.174", "O 0.487 -1.101 -0.873", "H 0.934 1.222 1.292", "H -1.244 -0.478 0.908", "H -1.193 0.689 -1.272", "H 0.925 -1.757 -0.309"], "the reactants' complex": ["O 0.067 1.624 1.556", "Si -0.998 2.034 0.369", "O -2.027 0.829 -0.052", "H -0.244 2.483 -0.830", "F -1.014 -1.174 -1.228", "O 1.795 -0.323 0.878", "O -0.104 -2.360 0.905", "O 1.316 -0.206 -1.858", "H 1.792 -0.239 -0.106", "H -1.823 3.129 0.922", "H -1.646 0.030 -0.543", "H 0.750 0.929 1.337", "H 1.198 -1.095 1.026", "H -0.512 -1.946 0.092", "H -0.763 -2.244 1.605", "H 1.795 -0.864 -2.383", "H 0.417 -0.607 -1.691"], "saddle 1": ["O 1.597 -0.443 -3.166", "Si 1.108 0.042 -1.632", "O 0.138 -1.194 -1.133", "H 2.421 0.129 -0.972", "F 0.724 1.019 0.687", "O 0.726 -0.854 2.419", "O -1.643 -1.206 0.994", "O -1.765 1.579 0.703", "H 0.903 -0.549 -3.835", "H 0.376 1.311 -1.827", "H -0.466 -1.114 -0.357", "H 0.690 -0.454 3.300", "H 0.788 -0.081 1.776", "H -1.892 -0.257 0.920", "H -0.914 -1.199 1.655", "H -0.770 1.430 0.661", "H -2.021 1.841 -0.194"], "intermediate 1": ["O -0.249 -1.042 1.095", "Si -0.915 0.373 1.953", "O -1.043 1.255 0.500", "H 0.343 0.435 2.748", "F -1.497 1.790 2.857", "O -1.333 0.171 -2.032", "O 2.098 -0.681 -0.092", "O 1.326 -0.508 -2.698", "H 1.224 -0.843 0.372", "H -2.132 -0.367 2.397", "H -1.427 2.135 0.624", "H -0.856 -1.439 0.452", "H -1.237 0.555 -1.131", "H 1.676 -0.573 -1.772", "H 2.645 -1.453 0.116", "H -0.415 -0.054 -2.300", "H 1.792 0.246 -3.089"], "saddle 2": ["O 0.217 2.069 0.432", "Si -0.442 1.869 -1.056", "O 0.244 0.757 -2.042", "H -1.483 -0.073 -0.032", "F 0.132 3.238 -1.770", "O 1.586 -2.137 0.952", "O -0.131 -0.218 1.903", "O -0.201 -1.811 -1.232", "H 0.140 1.335 1.084", "H -1.885 2.088 -1.187", "H 0.156 -0.204 -1.822", "H 1.033 -1.457 1.409", "H 2.441 -1.705 0.806", "H -0.661 -0.241 2.715", "H -0.810 -0.243 1.115", "H 0.500 -2.029 -0.578", "H -0.834 -1.238 -0.696"], "intermediate 2": ["O -0.989 1.633 -0.668", "Si 0.311 1.560 -1.616", "O 1.707 1.143 -0.893", "H -1.809 -0.146 0.576", "F 0.027 0.457 -2.789", "O -0.566 -2.082 -0.464", "O 1.652 -0.935 0.760", "O -0.216 0.128 2.507", "H -1.355 0.801 -0.101", "H 0.521 2.837 -2.309", "H 1.730 0.364 -0.260", "H -0.590 -1.941 -1.423", "H -1.110 -1.331 -0.084", "H 0.987 -1.476 0.271", "H 1.116 -0.570 1.504", "H -0.513 -0.467 3.212", "H -0.901 0.024 1.780"], "saddle 3": ["O -1.081 1.489 -0.613", "Si -0.154 1.137 -1.876", "O 1.371 0.666 -1.549", "H -1.567 0.095 1.109", "F -0.856 -0.083 -2.714", "O -0.781 -2.167 0.262", "O 1.748 -1.025 0.474", "O 0.549 0.522 2.451", "H -1.309 0.784 0.227", "H -0.077 2.262 -2.820", "H 1.546 0.029 -0.795", "H -1.090 -2.247 -0.653", "H -1.156 -1.298 0.581", "H 0.943 -1.581 0.347", "H 1.488 -0.452 1.235", "H 0.739 1.470 2.371", "H -0.314 0.399 1.962"], "the products' complex": ["O 0.332 1.345 -1.838", "Si -0.670 1.738 -0.593", "O -0.254 1.199 0.834", "H -1.158 -2.451 -0.456", "F -2.145 1.135 -1.013", "O 1.679 -0.536 1.146", "O 1.851 -0.890 -1.534", "O -1.948 -0.244 2.289", "H 0.867 0.511 -1.771", "H -0.875 3.199 -0.692", "H -0.976 -1.754 -0.208", "H 2.443 -0.068 1.513", "H 0.953 0.163 1.055", "H 1.359 -1.696 -1.752", "H 1.863 -0.857 -0.540", "H -1.326 0.303 1.727", "H -1.995 -1.097 1.833"], "saddle 4": ["O 1.001 1.604 0.956", "Si -0.063 1.990 -0.241", "O 0.132 1.322 -1.734", "H -1.072 0.392 0.250", "F 0.650 3.456 -0.622", "O -0.518 -1.794 0.323", "O 1.157 -0.859 2.150", "O -0.222 -1.344 -2.269", "H 0.978 0.715 1.388", "H -1.375 2.559 0.120", "H -0.041 0.361 -1.885", "H -1.317 -2.268 0.603", "H -0.859 -0.564 0.289", "H 0.735 -0.867 3.023", "H 0.517 -1.334 1.545", "H 0.619 -1.715 -2.575", "H -0.322 -1.655 -1.322"]}, "run_times": ["search by a learned potential (OrbMol-v2) plus a model of solvation, 2 runs (10 to 17 atoms): 170 to 955 s each on 16 vCPUs (AMD EPYC, Intel Xeon).", "convergence of saddles, with the descents to their ends, by B3LYP-D4 in C-PCM water, in PySCF, 4 runs (17 atoms): 289 to 446 s each on 4 vCPUs (Intel Xeon).", "relaxation of the lowest candidates by B3LYP-D4 in C-PCM water, in PySCF, 9 runs (2 to 17 atoms): 12 to 314 s each on 4 vCPUs (AMD EPYC, Intel Xeon).", "vibrations by B3LYP-D4 in C-PCM water, in PySCF, 8 runs (17 atoms): 142 to 235 s each on 16 vCPUs (AMD EPYC, Intel Xeon).", "def2-TZVPD single points in PySCF, in four functionals in SMD water, and in ωB97M-V also in C-PCM and a vacuum, 13 runs (2 to 17 atoms): 5 to 290 s each on 4 vCPUs (AMD EPYC, Intel Xeon).", "search by a learned potential (OrbMol-v2) plus a model of solvation, 4 runs (2 to 7 atoms): 11 to 138 s each on 4 vCPUs (AMD EPYC).", "vibrations by B3LYP-D4 in C-PCM water, in PySCF, 5 runs (2 to 10 atoms): 4 to 75 s each on 4 vCPUs (AMD EPYC, Intel Xeon)."]}